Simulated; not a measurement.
{"formula": "La3Ni2Rh2Si4", "space_group": "Immm", "property": "relaxed structure and formation energy", "method": {"name": "r²SCAN", "program": "dft", "known_error": "On alloys and other crystals with few anions or none in our tests, it missed measured formation enthalpies by 0.05 eV per atom and volumes by 1.5% on average. Its competing phases and elements may have used any of our builds. Put on one zero, their energies agreed within 0.13 meV per atom in nine of ten, but about one magnetic run in fifty ended in another state."}, "notes": ["A learned potential took the relaxation's first steps, and DFT finished it. No distortion of lower symmetry was looked for, except any that an order of spins or orbitals brings, so the crystal may be unstable against one.", "The hull is built from a list of measured and predicted phases of these elements, in the same method. Most of those were relaxed by a learned potential and then loosely by DFT, which in a few left the potential's cell as it was.", "In our tests the cohesive energies of 22 transition metals missed by 0.4 eV per atom on average, and a compound carries its elements' errors in proportion.", "The states at the Fermi level are averaged over about 0.1 eV.", "A label such as La1 counts that element's sites, in the structure's order.", "The formation energy is relative to double hcp La, ferromagnetic fcc Ni, fcc Rh and diamond Si.", "Our list of phases has no other structure of this formula, so none was compared."], "structure": {"cell": {"a": 4.132, "b": 4.199, "c": 24.169}, "sites": [["La", "2a", 0, 0, 0], ["La", "4j", 0.5, 0, 0.1494], ["Ni", "4i", 0, 0, 0.2488], ["Rh", "4j", 0.5, 0, 0.3979], ["Si", "4i", 0, 0, 0.4503], ["Si", "4j", 0.5, 0, 0.295]], "relaxed_in": "r²SCAN", "before_relaxation": {"source": "a calculated one from the Open Quantum Materials Database", "space_group": "Immm", "cell": {"a": 4.159, "b": 4.178, "c": 24.253}, "sites": [["La", "2a", 0, 0, 0], ["La", "4j", 0.5, 0, 0.1489], ["Ni", "4i", 0, 0, 0.249], ["Rh", "4j", 0.5, 0, 0.3984], ["Si", "4i", 0, 0, 0.4507], ["Si", "4j", 0.5, 0, 0.2957]]}}, "values": {"formation_energy_eV_per_atom": -0.889, "energy_above_hull_meV_per_atom": 49, "cohesive_energy_eV_per_atom": 5.49, "band_gap_eV": 0.0, "states_at_fermi_level_per_eV_per_atom": 0.65, "unenhanced_sommerfeld_coefficient_mJ_per_K2_per_mol_of_atoms": 1.52, "density_g_per_cm3": 6.75, "volume_Å3_per_atom": 19.06, "magnetic_order": "none", "dimensions_of_bonding": 3, "is_polar": false, "nearest_neighbours_Å": {"Ni–Si": 2.35, "Si–Si": 2.4, "Rh–Si": 2.42, "La–Rh": 3.16, "La–Si": 3.18}, "neighbours": {"La1": "8 Si at 3.18 Å and 4 Rh at 3.24 Å", "La2": "4 Rh at 3.16 Å, 4 Ni (2 at 3.17 and 2 at 3.23 Å) and 6 Si (2 at 3.20 and 4 at 3.24 Å) [1 more Si at 3.52 Å]", "Ni": "4 Si at 2.35 Å, 4 Ni at 2.95 Å and 4 La (2 at 3.17 and 2 at 3.23 Å)", "Rh": "3 Si (2 at 2.42 and 1 at 2.49 Å) and 6 La (4 at 3.16 and 2 at 3.24 Å)", "Si1": "1 Si at 2.40 Å, 2 Rh at 2.42 Å and 6 La (4 at 3.18 and 2 at 3.20 Å)", "Si2": "4 Ni at 2.35 Å, 1 Rh at 2.49 Å and 4 La at 3.24 Å [1 more La at 3.52 Å]"}, "lowest_mixture_of_other_formulas": [{"formula": "LaNiRhSi2", "space_group": "P4/nmm", "share_of_atoms": 0.455, "formation_energy_eV_per_atom": -0.976, "structure_is_by_analogy": true}, {"formula": "LaNiSi", "space_group": "P2_13", "share_of_atoms": 0.273, "formation_energy_eV_per_atom": -0.76, "structure_is_from": "Alexandria"}, {"formula": "LaRhSi", "space_group": "P2_13", "share_of_atoms": 0.273, "formation_energy_eV_per_atom": -1.054, "structure_is_from": "the Materials Project"}], "energy_above_that_mixture_meV_per_atom": 49}, "notes_on_the_results": {"notes": ["No lower state came from starting with parallel or opposed spins."]}, "run_times": {"relaxation_and_ground_state": ["The learned potential PET-OMat, first guess at the structure, which DFT may not use (11 atoms): 12 s on 4 vCPUs (AMD EPYC).", "r²SCAN single point, 8 runs (11 atoms): from 8 s (49 k-points, spin-polarised) to 26 s (384 k-points) on 4 vCPUs (AMD EPYC), summing to 2.3 min.", "r²SCAN single point, 4 runs (22 atoms, spin-polarised, light settings): from 21 s (72 k-points) to 26 s (100 k-points) on 16 vCPUs (AMD EPYC), summing to 94 s.", "r²SCAN relaxation (11 atoms, 200 k-points, 5 steps): 12 s on 16 vCPUs (AMD EPYC).", "r²SCAN single point with band energies (11 atoms, 200 k-points, bands at 186 k-points): 16 s on 16 vCPUs (AMD EPYC).", "Together these used 43 vCPU-minutes."]}}